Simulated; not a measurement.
{"property": "adsorption energy", "adsorbate": "SiH2Cl2", "adsorbate_name": "dichlorosilane", "adsorbate_formula": "H2Cl2Si", "surface": "bare monoclinic ZrO₂(001)", "series": ["Adsorption of the chlorosilanes on bare monoclinic ZrO₂(001), changing the number of Cl", "Adsorption of SiH2Cl2 on monoclinic ZrO₂(001), changing how the surface is ended"], "definition": "The energy of the slab with one adsorbate, less those of the relaxed clean slab and the free adsorbate, so that a negative one means binding. It has no zero-point, thermal or spin–orbit term.", "method": "Plane-wave PAW DFT, with a dipole correction and Gaussian smearing of 0.01 eV, extrapolated to none. r²SCAN+rVV10 relaxed the slabs at a cutoff of 570 eV with the Γ point. rev-vdW-DF2, RPBE-D3, HSE06-D3 and ωB97M-V are self-consistent single points on those structures, at 510 eV (570 for ωB97M-V). D3 is the dftd3 library's, with zero damping for RPBE and Becke–Johnson damping for HSE06. The free adsorbate is in a box, at Γ. The DFT code's cutoffs are the middle of a smooth edge, and its single points have its search for lower electronic states. The slab's runs have no spin, and that with the adsorbate was tested for a magnetic state.", "slab": "The slab was cut from the bulk crystal, with 4 trilayers, of which the lowest is held. Its back is bare and relaxed. Its cell has 64 O and 32 Zr, and one adsorbate on one side, which is 0.93 per nm².", "search": "The learned potential PET-MAD with D3 proposed poses from 80 starts and 48 further moves, and a second search proposed other sites for a product. DFT took a few steps in 12 trials, and went on to relax 3. The search was for the whole molecule, and didn't look for its reactions, whose products may lie much lower. Starts were put in contact, so a barrier may lie between the gas and a structure here.", "known_errors": "Against 25 measured energies of small molecules on bare MgO, TiO₂ and ZnO, r²SCAN+rVV10 passed our check. It missed them by 0.12 eV on average (20% of their mean), always binding too strongly, and changes between like cases by 0.08 eV (23%). The other methods' errors in the energies were 9% in rev-vdW-DF2, 17% in RPBE-D3, 24% in HSE06-D3 and 19% in ωB97M-V. None of those adsorbates had Cl or Si, so this case counts as unchecked. In 76 adsorptions of molecules on silicon and, less often, its oxide and nitride, mostly weak ones, the mean differences from our values corrected to CCSD(T) were 8% (0.05 eV) for r²SCAN+rVV10, 10% for rev-vdW-DF2, 12% for ωB97M-V, 15% for RPBE-D3 and 17% for HSE06-D3. In 70 random cases, two searches that were at least as thorough as this one differed by over 0.05 eV in five (by up to 1.2 eV, or about 50%), and in a sixth only one of them found a minimum with the molecule whole. So a lower structure is missed in a few per cent or more. In 25 cases, 1.3 to 2 times the area moved the energy by 0.02 eV on average (1%), and 0.19 at most. In 27 cases on nine crystalline faces, a slab half as thick again moved it by 0.01 eV on average (1%) and 0.08 at most, but on rutile TiO₂(110) the thickness moved it by up to 0.3 eV (12%).", "notes": ["The energies here count from a higher, metastable form."], "adsorption_energy_eV": {"r²SCAN+rVV10": -2.32, "rev-vdW-DF2": -1.88, "RPBE-D3": -1.43, "HSE06-D3": -2.55, "ωB97M-V": -2.39}, "agreement": "The 5 functionals agree on the sign. They span 1.12 eV, or 48% of r²SCAN+rVV10's value.", "lower_product_from_another_start": {"about": "So in r²SCAN+rVV10 the whole adsorbate is at best metastable. The barrier to this wasn't calculated and may be high, and other products may lie lower.", "binding": "It is split into SiH2 (bonded to the surface's O and Zr) and 2 × Cl (bonded to the surface's Zr). Within the adsorbate 2 Si–Cl bonds opened. Within the slab 3 Zr–O bonds opened and 4 Zr–O bonds formed.", "energy_from_the_same_zero_eV": {"r²SCAN+rVV10": -3.75, "rev-vdW-DF2": -3.15, "RPBE-D3": -2.52, "HSE06-D3": -4.06, "ωB97M-V": -4.0}}, "in_r²SCAN+rVV10": {"geometry": {"about": "A bond here is a distance within 0.4 Å of the sum of two covalent radii, or 0.3 Å with H.", "binding": "Its Si is bonded to 1 O of the surface; 2 of its Cl are each bonded to 2 Zr of the surface; 1 of its H is bonded to 1 Zr of the surface. Within the slab 1 Zr–O bond opened and 1 Zr–O bond formed.", "bonds_to_the_surface": {"adsorbate Si (which had bonds to 2 Cl and 2 H) to surface O (which had bonds to 2 Zr)": {"ang": [1.63], "bond_index_ICOBI": [0.84]}, "adsorbate Cl (which had bonds to 1 Si) to surface Zr (which had bonds to 5 O)": {"ang": [2.68, 3.11], "bond_index_ICOBI": [0.38, 0.14]}, "adsorbate Cl (which had bonds to 1 Si) to surface Zr (which had bonds to 6 O)": {"ang": [2.81, 3.1], "bond_index_ICOBI": [0.27, 0.12]}, "adsorbate H (which had bonds to 1 Si) to surface Zr (which had bonds to 5 O)": {"ang": [2.21], "bond_index_ICOBI": [0.15]}}, "height_of_its_lowest_Si_over_the_outermost_O_ang": 1.23, "its_most_changed_bonds_free_and_adsorbed_ang": {"Si–Cl": [[2.04, 2.317], [2.04, 2.276]], "Si–H": [[1.473, 1.532], [1.473, 1.462]]}, "largest_move_in_the_slab_but_for_H_ang": {"O": 1.6}, "shortest_distance_to_its_periodic_images_ang": 5.96}, "parts_of_the_energy_eV": {"straining_the_slab": 1.96, "straining_the_adsorbate": 3.48, "between_its_periodic_images_without_the_slab": -0.01, "joining_the_two_in_those_shapes": -7.75}, "rVV10's_term_within_the_whole_eV": -0.46, "bader_charges_e": {"net_on_the_adsorbate's_atoms": 0.13, "at_its_closest_bonds_before_and_after": {"adsorbate Si (which had bonds to 2 Cl and 2 H)": [2.91, 2.97], "surface O (which had bonds to 2 Zr)": [-1.3, -1.56], "adsorbate H (which had bonds to 1 Si)": [-0.68, -0.72], "surface Zr (which had bonds to 6 O)": [2.63, 2.65]}}, "dipole_of_the_free_adsorbate_debye": 1.12, "shift_of_the_vacuum_level_on_adsorption_eV": 0.07, "vibrations": {"about": "Harmonic and unscaled. The slab is fixed but for atoms bonded to the adsorbate (unless 6.5 or more times as heavy as their partner), so some modes are partly the slab's. The zero-point change is with all of it fixed. The adsorbed list has only modes with over 12% of their kinetic energy on the adsorbate, so it may lack the Si–O stretching against the surface, in which mostly the slab's lighter atom moves. Modes against the surface are rough, and those under 100 cm⁻¹ aren't listed.", "free_per_cm": [2277, 2264, 956, 874, 713, 596, 584, 522, 186], "adsorbed_per_cm": [2308, 1916, 1185, 933, 897, 794, 659, 473, 349, 325, 321, 310, 302, 283, 272, 239, 222, 218, 186, 177, 155, 143, 135, 118], "change_of_zero_point_energy_on_adsorption_eV": 0.06}, "structure": {"about": "In Å, from the slab's nearest atom, with z along the outward normal.", "cell_ang": [[10.255, 0.0, 0.0], [0.0, 10.464, 0.0], [0.0, 0.0, 31.0]], "adsorbate": ["Si -1.22 -0.01 1.08", "H -1.00 0.03 2.53", "H -2.58 -0.11 0.38", "Cl -1.76 2.24 1.20", "Cl -1.40 -2.28 1.14"], "nearest_atoms_of_the_slab": ["O 0.00 0.00 0.00", "Zr -3.31 1.55 -0.88", "O -3.99 -0.08 -1.91", "Zr 0.03 -1.79 -1.23", "O 1.16 -3.02 -0.17", "O -1.87 2.56 -1.78", "O 0.90 2.75 -0.11", "O -1.67 -2.74 -1.83", "O -4.60 2.64 0.00", "Zr -0.46 3.88 -1.09", "Zr -3.07 -3.86 -0.95", "O -4.39 -2.62 -0.10", "O -1.66 -5.23 -0.29", "O -1.19 -0.49 -2.85", "Zr -5.54 -1.31 -1.16", "Zr 1.88 1.22 -0.93"]}}, "orbital_levels_from_the_vacuum_eV": {"about": "A thin slab's edges differ from a thick crystal's, and may be those of either face. An empty level within 1.2 eV of the vacuum is left out.", "r²SCAN+rVV10": {"clean_slab_over_the_whole_zone": {"highest_filled": -7.34, "lowest_empty": -3.36}, "free_adsorbate": {"highest_filled": -8.08}, "with_the_adsorbate_on_the_mesh": {"highest_filled": -7.38, "lowest_empty": -3.42, "shares_of_those_on_the_adsorbate": [0.03, 0.0]}}, "HSE06": {"clean_slab_over_the_whole_zone": {"highest_filled": -8.05, "lowest_empty": -2.99}, "free_adsorbate": {"highest_filled": -8.72}, "with_the_adsorbate_on_the_mesh": {"highest_filled": -8.09, "lowest_empty": -3.06, "shares_of_those_on_the_adsorbate": [0.03, 0.0]}}}, "runs_below": "They are those on the slab with its adsorbate, and any that ran out of memory. The references' had like inputs, and are left out with their warnings. The first steps were stopped after six on purpose, which the DFT code can call a failure.", "run_times": ["search for poses with the learned potential PET-MAD-S 1.6.0 and D3 (101 atoms): 733 s on 16 vCPUs (Intel Xeon).", "r²SCAN+rVV10 first steps from several poses in the DFT code, 3 runs (101 atoms): 396 to 563 s each on 8 vCPUs (Intel Xeon).", "r²SCAN+rVV10 relaxation, 3 runs (101 atoms): 105 to 264 s each on 8 vCPUs (Intel Xeon).", "relaxations with a learned potential, and not DFT (101 atoms): 23 s on one shared H100.", "r²SCAN+rVV10 forces at displaced structures, for vibrations, in the DFT code (101 atoms): 1,487 s on 8 vCPUs (AMD EPYC).", "r²SCAN+rVV10 single point, 2 runs (101 atoms): 143 to 289 s each on 8 vCPUs (AMD EPYC, Intel Xeon).", "rev-vdW-DF2 and RPBE single points, 2 runs (101 atoms): 58 to 95 s each on 8 vCPUs (Intel Xeon).", "HSE06 single point, 2 runs (101 atoms): 357 to 409 s each on 8 vCPUs (AMD EPYC).", "ωB97M-V single point, 2 runs (101 atoms): 2,858 to 3,021 s each on 8 vCPUs (Intel Xeon)."]}